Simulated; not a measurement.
{"formula": "Ga3AlN4", "space_group": "Cm", "property": "vacancy", "of": {"defect": "N vacancy", "site": ["N", "2a", 0.4379, 0, 0.7712], "charge": 0}, "method": {"name": "r²SCAN supercell, relaxed in a fixed cell", "program": "dft", "known_error": "In 25 pure metals the vacancy's energy was 0.3 eV from the measured one on average and up to 1.1 eV off, and five vacancies other than O's in compounds with a gap were 0.2 to 1.1 eV too low; no alloy or metallic compound was checked, and of magnetic compounds only two oxides, whose O vacancies were 0.3 and 0.9 eV too high."}, "notes": ["It is in a supercell of 96 atoms that repeats every 11.0 Å.", "In the compound the chemical potential of N is at most its element's, and wherever it is lower, the vacancy costs less by as much.", "Only the neutral defect was calculated, though in a crystal with a gap a charged one may cost less.", "An element's sites are numbered in the order in which the structure lists them.", "The remaining notes are on the crystal's structure and ground state.", "The gap in r²SCAN is typically 20 to 30% too narrow, by our tests."], "structure": {"cell": {"a": 11.647, "b": 3.164, "c": 5.477, "beta": 118.05}, "sites": [["Ga", "2a", 0, 0, 0], ["Ga", "2a", 0.2487, 0, 0.5817], ["Ga", "2a", 0.498, 0, 0.4964], ["Al", "2a", 0.7482, 0, 0.0808], ["N", "2a", 0.1908, 0, 0.1837], ["N", "2a", 0.4379, 0, 0.7712], ["N", "2a", 0.6879, 0, 0.6937], ["N", "2a", 0.9332, 0, 0.2651]], "relaxed_in": "r²SCAN", "starting_structure": "an ordered model of a disordered alloy, made by putting other elements into a structure from the Materials Project or the Crystallography Open Database and relaxing it with the learned potential PET-OMat"}, "values": {"formation_energy_with_its_atom_put_in_its_element_eV": 4.2, "the_same_with_no_atom_moved_eV": 4.37, "element_as": "N₂ molecules", "change_of_net_moment_muB": 1.0}, "ground_state": {"method": "r²SCAN", "program": "dft", "energy_above_hull_meV_per_atom": 4, "magnetic_order": "none"}, "notes_on_the_results": {"notes": ["Of the sites that DFT relaxed, the cheapest is N2. In the unrelaxed cell, electrons or holes crowd the bands, for which our own rough estimate has taken 0.22 eV off. Without such corrections, relaxing gains 0.39 eV.", "Relaxing moves the nearest atoms: 4 Ga by 0.08 Å inwards on average.", "The crystal's gap in r²SCAN is 2.90 eV, and the vacancy leaves 1.0 electrons in it, about 2.3 eV above the valence band.", "A learned potential (PET-OMat) gave DFT its first guesses, and found no other low minimum by pushing the atoms around this vacancy. Also relaxed: N3, 0.57 eV higher (its largest move is Ga's 0.16 Å and its highest filled level lies about 2.4 eV above the valence band); N4, 0.61 eV higher (its largest move is Ga's 0.18 Å and its highest filled level lies about 2.6 eV above the valence band). A further site was relaxed only with that potential, which puts N1 higher, though it can misrank them."]}, "run_times": {"this_property": ["The learned potential PET-OMat, relaxations of a supercell with a vacancy (95 atoms, 4 defect positions): 41 s on 16 vCPUs (Intel Xeon).", "r²SCAN relaxation in a fixed cell, 7 runs (9 k-points): from 35 s (96 atoms, 4 steps) to 82 s (95 atoms, spin-polarised, 5 steps) on 16 vCPUs (AMD EPYC), summing to 7.5 min.", "r²SCAN single point, 10 runs (95 atoms, spin-polarised): from 38 s (9 k-points) to 85 s (20 k-points) on 16 vCPUs (AMD EPYC), summing to 8.9 min.", "r²SCAN single point, 2 runs (8 atoms): 10 s (108 k-points) and 16 s (240 k-points) on 4 vCPUs (AMD EPYC).", "Together these used 4.6 vCPU-hours.", "Its runs, timed or not, include those on the perfect crystal, but not any shared ones behind its element's energy."]}}